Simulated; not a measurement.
{"formula": "Nb2Pd3Se8", "space_group": "Pbam", "property": "lattice thermal conductivity", "of": {"temperature_K": 600}, "method": {"name": "the phonons' Boltzmann equation with three-phonon, four-phonon and isotope scattering, and wave-like tunnelling between branches, on forces from r²SCAN", "program": "The DFT code, phono3py 4.13 and FourPhonon 1.3, with our own scripts for the force constants", "known_error": "In our test of r²SCAN near 300 K on 44 crystals that are bonded in three dimensions, it lay typically 13% above single crystals' measured values and 50% above polycrystals', and one in ten was off by a factor of 2."}, "notes": ["The crystal is taken as perfectly ordered, and any mixing of its elements on one kind of site, as in a solid solution, would usually lower the conductivity, and greatly if their masses differ widely.", "The conductivity is a mean over directions, for the perfect lattice as it is at 0 K, whether or not that survives to this temperature.", "The force constants were fitted to the forces in 54 randomly displaced supercells, with Born charges found by perturbation theory with r²SCAN.", "The strongest bonds set the cubic forces' share, which says little of a loosely held atom.", "The carriers' medians are weighted by the heat that each mode carries, and that of the free path needn't be the product of the other two. These medians follow whichever modes still carry the heat, so more scattering can raise them.", "The carriers' speed along a direction is only its part that way, and the figures that name no direction are of the mean.", "Branches are counted from the lowest at each wavevector.", "The phonons' mesh has 225 wavevectors, and a listed mode's share of the heat is that of all its equivalent wavevectors together. The modes nearest Γ also stand for the longer waves that the mesh misses, so their shares, and those of the lowest frequencies, depend on the mesh.", "Tunnelling between branches is in the conductivity, and is left out of the shares of the heat and of the medians.", "An element's sites are numbered in the order in which the structure lists them.", "Wavevectors q are in the reciprocal axes of the conventional cell."], "structure": {"cell": {"a": 11.029, "b": 15.384, "c": 3.592}, "sites": [["Pd", "2a", 0, 0, 0], ["Pd", "4g", 0.1398, 0.2776, 0], ["Nb", "4h", 0.2, 0.8776, 0.5], ["Se", "4g", 0.0316, 0.8427, 0], ["Se", "4g", 0.2227, 0.0011, 0], ["Se", "4h", 0.0672, 0.3756, 0.5], ["Se", "4h", 0.2341, 0.7131, 0.5]], "relaxed_in": "r²SCAN", "starting_structure": "a calculated one from the Materials Project"}, "values": {"conductivity_W_per_m_K": 4.0, "conductivity_by_axis_W_per_m_K": {"a": 1.3, "b": 1.0, "c": 9.6}, "isotopically_pure_conductivity_W_per_m_K": 4.0, "conductivity_in_100_nm_grains_W_per_m_K": 2.7, "conductivity_by_axis_within_one_100_nm_grain_W_per_m_K": {"a": 0.79, "b": 0.65, "c": 6.7}, "frequency_below_which_heat_is_carried_in_100_nm_grains_cm-1": {"50%": 51, "90%": 109}, "percent_of_heat_by_the_lowest_three_branches_in_100_nm_grains": 31, "lattice_thermal_diffusivity_mm2_per_s": 2.3, "isochoric_heat_capacity_MJ_per_m3_K": 1.74, "heat_carriers": {"median_free_path_nm": 38, "median_speed_km_per_s": 1.9, "median_lifetime_ps": 17, "percent_of_heat_capacity_that_carries_half_the_heat": 1.8}, "heat_carriers_along_the_best_direction": {"median_speed_km_per_s": 2.0, "median_lifetime_ps": 14, "percent_of_heat_capacity_that_carries_half_the_heat": 1.7}, "heat_carriers_along_the_worst_direction": {"median_speed_km_per_s": 1.2, "median_lifetime_ps": 37, "percent_of_heat_capacity_that_carries_half_the_heat": 0.17}, "frequency_below_which_heat_is_carried_cm-1": {"50%": 39, "90%": 98}, "percent_of_heat_by_frequency_cm-1": {"0 to 20": 15, "20 to 40": 37, "40 to 60": 19, "60 to 80": 11, "80 to 100": 8, "100 to 120": 4, "over 120": 5}, "percent_of_heat_by_branch": {"1": 14, "2": 13, "3": 15, "4": 8, "5": 5, "6": 4, "7 to 78": 41}, "modes_that_carry_the_most_heat": [{"branch": 3, "at": "q = (1/5, 0, 1/15)", "equivalent_wavevectors": 4, "frequency_cm-1": 28, "speed_km_per_s": 3.5, "lifetime_ps": 55, "percent_of_heat": 3.4}, {"branch": 3, "at": "q = (0, 0, 1/15)", "equivalent_wavevectors": 2, "frequency_cm-1": 26, "speed_km_per_s": 3.9, "lifetime_ps": 67, "percent_of_heat": 2.9}, {"branch": 2, "at": "q = (0, 0, 1/15)", "equivalent_wavevectors": 2, "frequency_cm-1": 9, "speed_km_per_s": 1.6, "lifetime_ps": 320, "percent_of_heat": 2.4}, {"branch": 4, "at": "q = (1/5, 1/3, 1/15)", "equivalent_wavevectors": 8, "frequency_cm-1": 30, "speed_km_per_s": 2.5, "lifetime_ps": 34, "percent_of_heat": 1.6}, {"branch": 4, "at": "q = (2/5, 1/3, 1/15)", "equivalent_wavevectors": 8, "frequency_cm-1": 33, "speed_km_per_s": 2.5, "lifetime_ps": 32, "percent_of_heat": 1.4}, {"branch": 3, "at": "q = (2/5, 1/3, 1/15)", "equivalent_wavevectors": 8, "frequency_cm-1": 30, "speed_km_per_s": 2.4, "lifetime_ps": 30, "percent_of_heat": 1.4}, {"branch": 1, "at": "q = (1/5, 1/3, 1/15)", "equivalent_wavevectors": 8, "frequency_cm-1": 16, "speed_km_per_s": 1.6, "lifetime_ps": 54, "percent_of_heat": 1.4}, {"branch": 3, "at": "q = (0, 1/3, 1/15)", "equivalent_wavevectors": 4, "frequency_cm-1": 27, "speed_km_per_s": 2.5, "lifetime_ps": 39, "percent_of_heat": 1.3}], "heat_capacity_weighted_anharmonic_linewidth_percent_of_frequency": 1.6, "cubic_forces_at_classical_thermal_displacements_percent_of_harmonic": 23, "four_phonon_percent_of_heat_carrying_phonons_scattering": 13, "tunnelling_percent_of_conductivity": 3}, "ground_state": {"method": "r²SCAN", "program": "dft", "energy_above_hull_meV_per_atom": 0, "magnetic_order": "none"}, "notes_on_the_results": {"notes": ["The conductivity would be 18% higher without four-phonon scattering, and 6% lower in the relaxation-time approximation.", "Our own correction for the longest sound waves, which phono3py's mesh samples poorly, gives 8% of the conductivity.", "The grains' walls are taken to scatter every phonon. The conductivity in grains includes 0.12 W/(m K) of tunnelling, which was calculated again with the walls' scattering added to the modes' widths. The values by axis within one grain include tunnelling.", "Tunnelling isn't calculated again for the mean values without four-phonon scattering and with one isotope of each element, but is held at 0.12 W/(m K).", "By the fitted force constants, the lowest optical mode at Γ is 18 cm⁻¹, moving the atoms mostly along c, with 60% of its kinetic energy on Se (16% on Se1 and 15% on Se3), 21% on Pd (21% on Pd2) and 19% on Nb; and the lowest mode of the waves that double the cell, at q = (0, 1/2, 0), is 12 cm⁻¹, moving the atoms mostly along c, with 58% of its kinetic energy on Se (15% on Se1 and 14% on Se3), 25% on Pd (20% on Pd2) and 17% on Nb. Under 40 cm⁻¹ the fit can be off by tens of cm⁻¹, and can hide a weak instability. A mode can be low because its atoms are heavy, so these shares needn't show which atom is held most loosely.", "A separate calculation of its harmonic spectrum, by frozen waves, found no imaginary mode at its own wavevectors.", "The remaining notes are on the crystal's structure and ground state.", "At its size, the gap in r²SCAN is typically 20 to 40% too narrow, by our tests, and can be under half the real one."]}, "run_times": {"this_property": ["Drawing of randomly displaced supercells: 2 s on 4 vCPUs (AMD EPYC).", "r²SCAN single point, 36 runs: from 68 s (78 atoms, 5 k-points) to 17 min (78 atoms, 12 k-points) on 4 vCPUs, summing to 1.9 h.", "r²SCAN single point, 19 runs: from 16 s (78 atoms, 4 k-points) to 2.0 min (104 atoms, 4 k-points) on 16 vCPUs, summing to 17 min.", "r²SCAN single point, 3 runs: from 4 s (104 atoms, 4 k-points) to 6 s (130 atoms, 2×2×2 k-mesh) on one H100 GPU, summing to 14 s.", "r²SCAN DFPT permittivity and Born charges with their ground state (26 atoms, 72 k-points, further k-points of its own for the field's response): 2.7 min on 16 vCPUs (AMD EPYC).", "phono3py and FourPhonon, phonon Boltzmann transport with three-phonon scattering and randomly sampled four-phonon processes, after a fit of force constants to given forces (26 atoms, 225 three-phonon q-points): 3.1 min on 16 vCPUs (AMD EPYC).", "Together these used 14 vCPU-hours and 14 s of an H100."]}}